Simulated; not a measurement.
{"formula": "CdZnSe2", "space_group": "Cm", "property": "point defect", "of": {"defect": "Se on Cd's site", "site": ["Cd", "2a", 0, 0, 0]}, "method": {"name": "HSE06 supercell at one k-point, with the atoms held where r²SCAN+rVV10 left them after a search in PBEsol, and corrected for its size", "program": "VASP 6.6.1, with our DFT code for the band gap and the permittivities, and pydefect 0.10.1 for the correction", "known_error": "This sort of defect wasn't checked systematically, but donors' levels deeper than 0.1 eV were 0.3 eV from measured ones on average, and anion vacancies' 0.5 eV."}, "notes": ["Charges from +4 to −2 were calculated, in a supercell of 48 atoms whose images lie 11.0 Å apart. There, at one mean-value k-point, away from Γ, VASP relaxed 26 defect structures with PBEsol, and then, with r²SCAN+rVV10, the best at each charge that the defect held. A relaxation stops, often at its first step in the second functional, once it is predicted to gain under 4 meV more in the first or 8 meV in the second, and that gain is counted. One that runs out of steps may have up to 50 meV left. The size correction (after Kumagai and Oba) uses a static permittivity of 9.7 to 9.8 by axis. Of two sites it is on the one that is lowest at a charge of +4, by 0.04 eV in PBEsol. Its other charges were started only there, and on another site its levels may differ.", "The remaining notes are on the crystal's structure and ground state.", "The gap in r²SCAN+rVV10 is typically 20 to 30% too narrow, by our tests."], "caution": "Some of these results are doubtful; see the notes after them.", "structure": {"cell": {"a": 13.726, "b": 4.123, "c": 7.23, "beta": 99.62}, "sites": [["Cd", "2a", 0, 0, 0], ["Cd", "2a", 0.2438, 0, 0.7335], ["Zn", "2a", 0.4926, 0, 0.484], ["Zn", "2a", 0.7485, 0, 0.2447], ["Se", "2a", 0.1949, 0, 0.0709], ["Se", "2a", 0.4381, 0, 0.7878], ["Se", "2a", 0.6731, 0, 0.5285], ["Se", "2a", 0.9295, 0, 0.3179]], "relaxed_in": "r²SCAN+rVV10", "starting_structure": "a calculated one from the Alexandria database"}, "values": {"host_band_gap_eV": 1.85, "stable_charges": [2, 1, 0, -2], "further_charges_may_be_stable": true, "transition_levels": [{"charges": "+2/+1", "above_valence_band_eV": 0.08, "below_conduction_band_eV": 1.77}, {"charges": "+1/0", "above_valence_band_eV": 0.45, "below_conduction_band_eV": 1.4}, {"charges": "0/-2", "above_valence_band_eV": 1.75, "below_conduction_band_eV": 0.1}]}, "ground_state": {"method": "r²SCAN+rVV10", "program": "our DFT code", "energy_above_hull_meV_per_atom": 10, "magnetic_order": "none"}, "notes_on_the_results": {"notes": ["VASP then ran HSE06 on five of the defect's structures and on the perfect cell, with the atoms held. Those are the states that were stable in r²SCAN or might become so, and the hybrid hasn't tested any other charge. The valence-band top is the perfect cell's highest level, moved by r²SCAN's step from its k-point to the true top, and the gap of 1.8 eV is HSE06's by our DFT code.", "As the Fermi level rises through the gap, the defect's charge goes from +2 to +1, then 0, then −2. (+2/+1) lies 0.08 eV above the valence-band top and 1.77 eV below the conduction-band bottom. (+1/0) lies 0.45 eV above the valence-band top and 1.40 eV below the conduction-band bottom. (0/−2) lies 1.75 eV above the valence-band top and 0.10 eV below the conduction-band bottom. It takes more than one electron at once, but there the charge −1 lies 0.00 eV higher, so near that a negative U isn't shown.", "Counting from the valence-band top, the study from r²SCAN+rVV10's energies, in the same gap, has (+2/+1) at 0.06 eV; (+1/0) at 0.47 eV; (0/−1) at 1.62 eV; (−1/−2) at 1.68 eV.", "At a charge of +2, it has 4 Se at 2.52 to 2.70 Å, where Cd had 4 Se at 2.63 Å. At a charge of +1, with one unpaired electron and 78% of the atoms' spin on two Se, it has 3 Se at 2.49 to 2.75 Å, where Cd had 4 Se at 2.63 Å (of which 1 Se is now 3.10 Å away), and lies 0.5 Å off the site. At a charge of 0, it has 3 Se at 2.51 to 2.71 Å, where Cd had 4 Se at 2.63 Å (of which 1 Se is now 3.45 Å away), and lies 0.9 Å off the site. At a charge of −2, it has 2 Se at 2.47 to 2.81 Å and 1 Zn at 2.48 Å, where Cd had 4 Se at 2.63 Å (of which 2 Se are now 3.45 to 3.48 Å away), and lies 1.5 Å off the site, and one Se atom has moved 1.0 Å away from the defect's site.", "That near the valence-band top, and at so high a charge, (+2/+1) may not lie in the gap at all, given the error of the correction for the cell's size. That near the conduction-band bottom, and at so high a charge, (0/−2) may not lie in the gap at all, given the error of the correction for the cell's size.", "Places off the site weren't searched at a charge of +4, and so small an ion may lie lower at one. Only the nearest neighbours are listed, so longer bonds may be left out.", "The remaining notes are on the crystal's structure and ground state.", "Another structure of this formula, one built by analogy in space group I-42d, lies 5 meV per atom below the crystal."]}, "run_times": {"this_property": ["Our DFT code, r²SCAN single point, 2 runs (8 atoms): 9 s (48 k-points) and 24 s (200 k-points) on 4 vCPUs (AMD EPYC).", "Our DFT code, r²SCAN single point with band energies, 3 runs (8 atoms): from 8 s (48 k-points, bands at 5 k-points) to 26 s (48 k-points, bands at 108 k-points) on 4 vCPUs (AMD EPYC), summing to 51 s.", "Our DFT code, HSE06 single point (8 atoms, 80 k-points): 1.8 min on 16 vCPUs (AMD EPYC).", "Our DFT code, r²SCAN DFPT Γ-point phonons, permittivity and Born charges with their ground state (8 atoms, 128 k-points, 363-point k-mesh for the density and further k-points of its own for the field's response): 2.2 min on 16 vCPUs (AMD EPYC).", "pydefect, finite-size charge corrections, 28 runs: 2 to 3 s each on 4 vCPUs, summing to 66 s.", "Its runs, timed or not, include those on the perfect crystal, and the semilocal search for the defect's structures."]}}